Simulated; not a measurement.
{"formula": "Ca4PNBr2", "space_group": "P2/m", "property": "refractive index and optical absorption", "method": {"name": "r²SCAN by independent particles, moved to HSE06's gap, without excitons, local fields, phonons or spin–orbit coupling", "program": "dft", "known_error": "In our tests on 54 crystals with direct gaps over 1.2 eV, it missed the refractive index measured below the gap by 3% on average, while Abbe numbers were about a quarter too high, and absorption near the edge was often only half the measured."}, "notes": ["The onsets share the error of HSE06's gap. In our tests on 150 semiconductors to which it gave 1 to 4 eV, HSE06 missed the measured gap by 0.3 eV on average, and was up to about 1 eV too narrow in ionic ones.", "The remaining notes are on the crystal's structure and ground state.", "The gap in r²SCAN is typically 20 to 30% too narrow, by our tests."], "values": {"refractive_index_at_long_wavelengths": 2.22, "electronic_permittivity": 4.95, "refractive_index_at_589_nm": 2.42, "refractive_index_at_589_nm_by_polarisation": {"at 5° from c": 2.34, "nearly perpendicular to the bc plane": 2.41, "along b": 2.5}, "birefringence_at_long_wavelengths": 0.037, "birefringence_at_589_nm": 0.164, "abbe_number": null, "onset_of_direct_absorption_at_1_per_μm_eV": 2.27, "onset_above_band_gap_eV": 0.11, "onset_of_direct_absorption_at_10_per_μm_eV": 3.18, "direct_absorption_at_589_nm_per_μm": 0, "efficiency_of_an_ideal_solar_cell_0.5_μm_thick_by_direct_absorption_percent": 15.7}, "structure": {"cell": {"a": 6.896, "b": 3.961, "c": 7.34, "beta": 108.62}, "sites": [["Ca", "2m", 0.2888, 0, 0.8121], ["Ca", "2n", 0.2622, 0.5, 0.1894], ["P", "1a", 0, 0, 0], ["N", "1e", 0.5, 0.5, 0], ["Br", "1f", 0, 0.5, 0.5], ["Br", "1g", 0.5, 0, 0.5]], "relaxed_in": "r²SCAN", "starting_structure": "a calculated one from the Alexandria database"}, "ground_state": {"method": "r²SCAN", "program": "dft", "energy_above_hull_meV_per_atom": 63, "magnetic_order": "none"}, "notes_on_the_results": {"notes": ["Every transition is moved up by 0.46 eV, which makes the least direct gap 2.16 eV, as in HSE06. That is also its band gap.", "The transition across r²SCAN's least direct gap, at Γ, is weak: its Kane energy 2|p|²/m is 0.42 eV, as a mean over polarisations. The first transition at that point whose mean Kane energy is 1 eV or more lies 0.65 eV higher.", "Some polarisation reaches 1 per μm at 2.18 eV, and at 2.98 eV all of them do, a spread of 0.80 eV. The first polarisation lies along b and the last at 21° from c, 90° apart.", "Up to 9 eV, the mean ε₂, smoothed by 0.1 eV, has peaks of 6.1 at 4.7 eV and 5.1 at 7.8 eV.", "The mean index rises by 0.1555 from 656 to 486 nm, for an Abbe number of 9.1, which doesn't count, since the crystal absorbs at or near those wavelengths.", "Sunlight (AM1.5G) offers 11.3 mA/cm² above the band gap of 2.16 eV, of which a film 500 nm thick on a mirror, with no reflection at its front, absorbs 9.2. With only the radiative loss of a perfect absorber with that gap, a film's efficiency would be 15.7%."]}, "run_times": {"this_property": ["HSE06 single point with band energies (8 atoms, 48 k-points, bands at 5 k-points): 19 s on 16 vCPUs (Intel Xeon).", "r²SCAN single point with independent-particle optics (8 atoms, 96 k-points, 48-point k-mesh for the optics, 88 bands, k·p interpolation between the k-points): 52 s on 4 vCPUs (Intel Xeon).", "r²SCAN single point with independent-particle optics (8 atoms, 96 k-points, 1 k-point for the optics, 35 empty bands): 18 s on 4 vCPUs (Intel Xeon).", "Together these used 9.7 vCPU-minutes."]}}